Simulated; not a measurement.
{"series": "Pt(CH3)3(Cp)* + H* → Pt(CH3)2(Cp)* + CH4* (Cp is cyclopentadienyl, C5H5) on PtSi(011)", "what_changes": "the layer that covers the face", "about": "These values are gathered from the members' own records, and the series may have further members that aren't given here. A pair of members is compared in the methods that have both. The methods disagree on it if two put it in opposite orders, each by more than any stated margin, and it's otherwise too close to tell if one is within that margin. Signs are counted likewise. A percentage is null where the mean size is within the margin. Agreement between methods doesn't show that they're right.", "quantities": [{"quantity": "the top above the reactants, in eV", "methods_and_checks": ["Plane-wave PAW DFT. rev-vdW-DF2 made the structures and vibrations, from starts that learned potentials proposed, and r²SCAN+rVV10, optB88-vdW and RPBE are single points on those structures. optB88-vdW is close kin to rev-vdW-DF2, so their agreement shows little. RPBE has no dispersion, so it binds large fragments too weakly, to the slab and to each other. A star marks what is adsorbed. Energies are electronic, with no zero-point energy unless they say so. PET-MAD ran with D3 dispersion. A covered cell keeps its whole layer, and no barrier to getting through that is counted. Against 15 barriers of small molecules on Ru, Rh, Ir and NiAl, derived from measurements (three are those of functionals that match molecular beams, one of them RPBE), the mean absolute error was 0.41 eV (46% of the mean size) in rev-vdW-DF2, 0.50 (55%) in r²SCAN+rVV10, 0.35 (39%) in optB88-vdW and 0.16 (18%) in RPBE. On average rev-vdW-DF2 put the 7 from the gas 0.56 eV (77%) too low, the 5 splittings on the surface 0.29 eV (31%) too low and the 3 recombinations 0.28 eV (22%) too high. In rev-vdW-DF2, 29 differences between them of over 0.2 eV (0.87 on average) were 58% off, and 86% had the right sign. So rev-vdW-DF2 missed our pass mark (0.2 eV and 25%, with differences under 50% off and 85% right in sign). RPBE met it. Trends between faces are barely tested. No measured case had a halogen, a precursor or a large ligand, or was on Mo or a silicide. That check is of clean faces. Among spectators only two values were checked, water's binding among O on Ru and CO's barrier to burning among O on Rh (with 0.44 of a layer, against the measured 0.5), and the mean absolute error was 0.18 eV (20% of the mean size) in rev-vdW-DF2, 0.33 (37%) in r²SCAN+rVV10, 0.18 (21%) in optB88-vdW and 0.27 (30%) in RPBE. These are too few for a pass."], "members": [{"member": "none", "rev-vdW-DF2": 1.0, "r²SCAN+rVV10": 1.12, "optB88-vdW": 0.98, "RPBE": 1.09}, {"member": "H*, 4 in the cell, or 2.5 a nm²", "rev-vdW-DF2": 1.01, "r²SCAN+rVV10": 1.13, "optB88-vdW": 0.98, "RPBE": 1.07}], "agreement": {"margin": 0.05, "all methods but RPBE": {"on_each_member's_sign": {"agree": 2, "disagree": 0}, "on_each_pair's_order": {"agree": 0, "disagree": 0, "too_close_to_tell": 1}}, "all methods": {"on_each_member's_sign": {"agree": 2, "disagree": 0}, "on_each_pair's_order": {"agree": 0, "disagree": 0, "too_close_to_tell": 1}}, "r²SCAN+rVV10 against rev-vdW-DF2": {"on_each_member's_sign": {"agree": 2, "disagree": 0}, "on_each_pair's_order": {"agree": 0, "disagree": 0, "too_close_to_tell": 1}, "mean_difference": 0.12, "mean_absolute_difference_as_percent_of_the_mean_size": 11.9, "mean_absolute_difference_in_changes_between_members_as_percent_of_their_mean_size": null}, "optB88-vdW against rev-vdW-DF2": {"on_each_member's_sign": {"agree": 2, "disagree": 0}, "on_each_pair's_order": {"agree": 0, "disagree": 0, "too_close_to_tell": 1}, "mean_difference": -0.025, "mean_absolute_difference_as_percent_of_the_mean_size": 2.5, "mean_absolute_difference_in_changes_between_members_as_percent_of_their_mean_size": null}, "RPBE against rev-vdW-DF2": {"on_each_member's_sign": {"agree": 2, "disagree": 0}, "on_each_pair's_order": {"agree": 0, "disagree": 0, "too_close_to_tell": 1}, "mean_difference": 0.075, "mean_absolute_difference_as_percent_of_the_mean_size": 7.5, "mean_absolute_difference_in_changes_between_members_as_percent_of_their_mean_size": null}}}]}